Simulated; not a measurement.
{"formula": "Ba3ZnTiWO9", "space_group": "P6_3mc", "property": "Bader charges", "method": {"name": "r²SCAN, with Bader's analysis of the density", "program": "our DFT code", "known_error": "In our tests on over 100 crystals, our DFT code's and VASP's mean charges of an element differed by 0.01 e in the median, and by about 0.3 e at most, in perchlorates, where our DFT code's match a calculation with all the electrons."}, "notes": ["Sites are numbered by element in the order of the structure's list, and are given only where an element's atoms differ by 0.05 e or more.", "A Bader charge is not an oxidation state: in a salt it's usually smaller, and in an alloy it also counts how the atoms share the space.", "Our own script averages the atoms' charges, and gives any maximum of the density on a bond between two like atoms of a non-metal or metalloid to those atoms.", "The values leave out spin–orbit coupling.", "The remaining notes are on the crystal's structure and ground state.", "In a wide-gap oxide of Ti, V, Nb, Ta, Mo or W, the gap in r²SCAN is typically 0 to 15% below the measured edge of absorption, by our tests."], "values": {"mean_charges_e": {"Ba": 1.61, "Zn": 1.4, "Ti": 2.24, "W": 3.06, "O": -1.28}, "charges_of_unlike_sites_e": {"O1": -1.29, "O2": -1.25, "O3": -1.32}, "mean_basin_volumes_Å3": {"Ba": 22.1, "Zn": 8.7, "Ti": 6.9, "W": 8.4, "O": 13.0}}, "structure": {"cell": {"a": 5.81, "c": 14.192}, "sites": [["Ba", "2a", 0, 0, 0], ["Ba", "2b", "1/3", "2/3", 0.1476], ["Ba", "2b", "1/3", "2/3", 0.8382], ["Zn", "2a", 0, 0, 0.2413], ["Ti", "2b", "1/3", "2/3", 0.6022], ["W", "2b", "1/3", "2/3", 0.4017], ["O", "6c", 0.1717, 0.8283, 0.662], ["O", "6c", 0.1741, 0.8259, 0.3329], ["O", "6c", 0.4823, 0.5177, 0.4925]], "relaxed_in": "r²SCAN", "starting_structure": "a calculated one from the Materials Project"}, "ground_state": {"method": "r²SCAN", "program": "our DFT code", "energy_above_hull_meV_per_atom": 9, "magnetic_order": "none"}, "run_times": {"this_property": ["Our DFT code, r²SCAN single point with Bader charges (30 atoms, 147 k-points): 19 s on 16 vCPUs (AMD EPYC)."]}}